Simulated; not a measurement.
{"formula": "Mg5ZnO6", "space_group": "C2/m", "property": "point defect", "of": {"defect": "interstitial Mg"}, "method": {"name": "DD-RSH-CAM supercell at one k-point, with the atoms held where r²SCAN left them after a search in PBEsol, and corrected for its size", "program": "VASP 6.6.1, with our DFT code for the band gap and the permittivities, and pydefect 0.10.1 for the correction"}, "notes": ["Charges from +2 to 0 were calculated, in a supercell of 96 atoms whose images lie 10.3 Å apart. There, at one mean-value k-point, away from Γ, VASP relaxed seven defect structures with PBEsol, and then, with r²SCAN, the best at each charge that the defect held. A relaxation stops, often at its first step in the second functional, once it is predicted to gain under 4 meV more in the first or 8 meV in the second, and that gain is counted. One that runs out of steps may have up to 50 meV left. The size correction (after Kumagai and Oba) uses a static permittivity of 11.3 to 11.4 by axis.", "VASP then ran DD-RSH-CAM on four of the defect's structures and on the perfect cell, with the atoms held. Those are the states that were stable in r²SCAN or might become so, and the hybrid hasn't tested any other charge. The valence-band top is the perfect cell's highest level, moved by r²SCAN's step from its k-point to the true top, and the gap of 7.4 eV is DD-RSH-CAM's by our DFT code. DD-RSH-CAM's share of exact exchange falls from 100% at short range to 31% at long range, which is the inverse of the crystal's electronic permittivity, and is half way between at 0.3 Å.", "Only its likeliest places were calculated, so a lower one may have been missed. Only the nearest neighbours are listed, so longer bonds may be left out.", "In our tests on nine oxides of Zn, Cd or main-group metals, DD-RSH-CAM's gap was always wider than the measured one, by 0.7 eV on average. So this gap may be too wide, and levels may lie nearer one edge or both than is given.", "The remaining notes are on the crystal's structure and ground state.", "The gap in r²SCAN is typically 20 to 30% too narrow, by our tests."], "caution": "Some of these results are doubtful; see the notes after them.", "values": {"host_band_gap_eV": 7.44, "stable_charges": [2, 1, 0], "further_charges_may_be_stable": true, "transition_levels": [{"charges": "+2/+1", "above_valence_band_eV": 6.1, "below_conduction_band_eV": 1.33}, {"charges": "+1/0", "above_valence_band_eV": 6.44, "below_conduction_band_eV": 1.0}]}, "structure": {"cell": {"a": 5.164, "b": 8.94, "c": 5.163, "beta": 109.51}, "sites": [["Mg", "2a", 0, 0, 0], ["Mg", "4g", 0, 0.3346, 0], ["Mg", "4h", 0, 0.1669, 0.5], ["Zn", "2d", 0, 0.5, 0.5], ["O", "4i", 0.2467, 0, 0.7535], ["O", "8j", 0.2472, 0.1687, 0.2479]], "relaxed_in": "r²SCAN", "starting_structure": "a calculated one from the Alexandria database"}, "ground_state": {"method": "r²SCAN", "program": "our DFT code", "energy_above_hull_meV_per_atom": 15, "magnetic_order": "none"}, "notes_on_the_results": {"notes": ["As the Fermi level rises through the gap, the defect's charge goes from +2 to +1, then 0. (+2/+1) lies 6.10 eV above the valence-band top and 1.33 eV below the conduction-band bottom. (+1/0) lies 6.44 eV above the valence-band top and 1.00 eV below the conduction-band bottom. No negative state was found to be stable in the gap.", "Counting from the valence-band top, the study from r²SCAN's energies, in HSE06's gap of 5.5 eV, has (+2/+1) at 3.98 eV; (+1/0) not settled. That puts (+2/+1) 1.52 eV below HSE06's conduction-band bottom. That study's energy at a charge of +1 isn't plain r²SCAN's, whose self-interaction tends to spread a carrier. The trapped electron's energy is taken from its orbital, as calculated in the same structure without that carrier. Not all of that study's levels are settled.", "At a charge of +2, it has 3 O at 1.93 Å and 1 Zn at 2.27 Å, and one Zn atom has moved 1.8 Å away from it. At a charge of +1, with one unpaired electron and 38% of the atoms' spin on one Zn, it has 4 O at 1.87 to 2.21 Å and 1 Zn at 2.17 Å, and one Zn atom has moved 0.9 Å away from it. At a charge of 0, it has 4 O at 1.89 to 2.23 Å and 1 Zn at 2.12 Å, and one Zn atom has moved 0.8 Å away from it.", "With self-interaction taken out, the study in r²SCAN traps an electron 1.52 eV from the conduction-band bottom, at a charge of +1. Methods can differ by half an eV or more on such a carrier, even on one structure.", "No run was made at a negative charge, since the search stops where PBEsol shows no level of the defect's own for more electrons, so such a state isn't ruled out."], "on_the_method": {"known_error": "This sort of defect wasn't checked systematically, but donors' levels deeper than 0.1 eV were 0.4 eV from measured ones on average, and anion vacancies' 0.2 eV."}}, "run_times": {"this_property": ["Our DFT code, r²SCAN DFPT permittivity and Born charges with their ground state (12 atoms, 84 k-points, further k-points of its own for the field's response): 10 s on 16 vCPUs (AMD EPYC).", "Our DFT code, RPA@r²SCAN dielectric matrix at one q-point with its ground state (12 atoms, 5 k-points, 1,008 empty bands, 150 eV screening cutoff): 6 s on 16 vCPUs (AMD EPYC).", "Our DFT code, DD-RSH-CAM single point (12 atoms, 60 k-points): 23 s on 16 vCPUs (AMD EPYC).", "Our DFT code, DD-RSH-CAM's screened stand-in single point with band energies (12 atoms, 60 k-points, bands at 2 k-points): 42 s on 16 vCPUs (AMD EPYC).", "Our DFT code, r²SCAN single point (12 atoms, 84 k-points): 6 s on 4 vCPUs (AMD EPYC).", "Our DFT code, HSE06 single point with band energies (12 atoms, 60 k-points, bands at 2 k-points): 35 s on 16 vCPUs (AMD EPYC).", "Our DFT code, r²SCAN single point with band energies (12 atoms, 192 k-points, bands at 4 k-points): 11 s on 4 vCPUs (AMD EPYC).", "Our DFT code, r²SCAN DFPT Γ-point phonons, permittivity and Born charges with their ground state (12 atoms, 84 k-points, further k-points of its own for the field's response): 22 s on 16 vCPUs (AMD EPYC).", "pydefect, finite-size charge corrections, 17 runs: 2 to 3 s each on 4 vCPUs, summing to 39 s.", "Its runs, timed or not, include those on the perfect crystal, and the semilocal search for the defect's structures."]}}